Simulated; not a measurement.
{"formula": "BaLaCoNbO6", "space_group": "P1", "property": "altermagnetism and spin splitting", "method": {"name": "r²SCAN+U (U = 2.3 eV on Co)", "program": "dft", "known_error": "Its classing of a given order agreed with a second analysis for all 137 antiferromagnets in our tests, so it is as sure as the calculated order and structure."}, "notes": ["In the calculated order, spins are opposed in half of the Co–Co pairs at 5.70 Å and in half at 5.73 Å. The real crystal's pattern can be another.", "The remaining notes are on the crystal's structure and ground state.", "In our tests on oxides, the gap in r²SCAN with a U missed measured ones by 0.5 eV on average, and was about as often too wide as too narrow.", "r²SCAN+U can choose the wrong magnetic order, or give one to a crystal that really has none."], "values": {"is_altermagnet": false, "largest_spin_moment_within_a_sphere_μB": 2.62}, "structure": {"cell": {"a": 5.691, "b": 5.704, "c": 5.729, "alpha": 119.77, "beta": 119.71, "gamma": 90.15}, "sites": [["Ba", "1a", 0, 0, 0], ["La", "1a", 0.4925, 0.5171, 0.0044], ["Co", "1a", 0.2523, 0.7521, 0.5028], ["Nb", "1a", 0.7529, 0.2512, 0.5019], ["O", "1a", 0.0313, 0.4478, 0.496], ["O", "1a", 0.032, 0.505, 0.988], ["O", "1a", 0.4921, 0.97, 0.0157], ["O", "1a", 0.498, 0.0973, 0.5784], ["O", "1a", 0.5379, 0.5172, 0.4672], ["O", "1a", 0.9293, 0.9413, 0.4674]], "relaxed_in": "r²SCAN+U (U = 2.3 eV on Co)", "starting_structure": "a calculated one from the Alexandria database"}, "ground_state": {"method": "r²SCAN+U", "program": "dft", "energy_above_hull_meV_per_atom": 26, "magnetic_order": "antiferromagnetic"}, "notes_on_the_results": {"notes": ["It isn't an altermagnet, since a translation takes one spin's atoms to the other's, which makes the two spins' bands the same at every k-point. None of the orders that were searched is one."]}}